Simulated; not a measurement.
{"reaction": "In(acac)3 + HF → InF(acac)2 + Hacac", "what": "Exchange of acac in tris(acetylacetonato)indium with HF, in the gas", "ligands": {"acac": "acetylacetonato"}, "about": "Each species is calculated as one uncharged molecule in vacuum, in its lowest form found, whatever its form in a real solid, liquid or vapour. Molecules are chosen to fill series, and some have never been made.", "series": ["Exchange of acac in M(acac)3 with HF, in the gas", "Exchange of X in InX3 with HF, in the gas", "Exchange of acac in In(acac)3 with a co-reactant, in the gas"], "method": {"program": "The DFT code, in Gaussian basis sets, with all electrons and scalar relativity (X2C).", "structures": "Shapes, conformers and spins were searched with the learned potential OrbMol-v2. The lowest few of each spin were then relaxed in PBE0-D3(BJ), which also gave the harmonic vibrations. That used x2c-TZVPPall on C and H, and the energies' basis on other atoms.", "energies": "Single points on those structures, each with a search for lower electronic states, in x2c-TZVPPall (quadruple zeta from K on) with added diffuse functions, and with no counterpoise correction. Open shells are unrestricted, and so is a singlet where that lowers it. Each species has the spin that is lowest in ωB97M-V, which is the main method. ωB97M(2) is a double hybrid.", "thermal_terms": "An ideal gas at 1 bar, of rigid rotors with PBE0-D3(BJ)'s unscaled harmonic vibrations. The entropy of modes under about 100 cm⁻¹ is damped by Grimme's formula. Only one conformer counts, so entropies and free energies of floppy molecules are rough. All the methods share these terms, and the spin–orbit shift.", "charges_and_bond_orders": "Intrinsic charges and spin populations come from the DFT code's own form of intrinsic atomic orbitals, and bond orders are Wiberg–Mayer indices in similar orbitals.", "spin_orbit_coupling": "Its shift is that of self-consistent two-component PBE0, in a triple-zeta basis with spin–orbit core potentials on heavy atoms. A light degenerate radical has its first-order lowering instead, and a free F, Cl or Br atom has its hydride's shift plus that lowering (an atom's from the DFT code's built-in PBE atom)."}, "check_against_measurements": "This reaction counts as unchecked, as the check had too few cases like it. On 30 measured exchange enthalpies (nearly all the mean, per ligand, of replacing all of a centre's halides, methyls or hydrides with HF or water), ωB97M-V is off by a mean of 5 kJ/mol (11%), and passes the marks that were set beforehand.", "check_of_the_search": "Of 139 random reactions that were searched again, with 2.5 times the effort and other random starts, 0 of 263 species and 2 of 32 saddles came out over 4 kJ/mol lower. The largest fall in a barrier was 41 kJ/mol (13%). The reaction enthalpies moved by a mean of 0.1 kJ/mol (0.04%). That leaves out 1 whose repeat hadn't ended.", "products_less_reactants": {"enthalpy_at_298_K_kJ_per_mol": {"ωB97M-V": 39.5, "PBE0-D3(BJ)": 31.7, "r²SCAN-D4": 34.9, "ωB97M(2)": 42.1}, "agreement": "The 4 values agree on its sign. They span 10 kJ/mol, or 26% of ωB97M-V's.", "its_parts_kJ_per_mol": {"ωB97M-V electronic energy": 37.6, "spin–orbit shift": -0.1, "PBE0-D3(BJ) zero-point energy": 7.3, "heating to 298 K": -5.3}, "PBE0-D3(BJ)_entropy_at_298_K_J_per_mol_K": 62, "ωB97M-V_Gibbs_energy_at_1_bar_kJ_per_mol": {"298 K": 21, "500 K": 7, "700 K": -5}, "D3(BJ)_dispersion's_part_of_PBE0's_value_kJ_per_mol": 15.3}, "barrier": {"path": "One step, in the reactant's spin, in which one molecule of the co-reactant binds to the centre, and passes a hydrogen to the leaving ligand's donor atom. No other mechanism was searched, and one may be faster. Any complex of the two reactants isn't calculated here. Where a Lewis acid meets a base such as NH3 or H2O, the barrier from their complex can be higher by 100 kJ/mol or more.", "search": "It's the lowest found in 32 tries with the learned potential OrbMol-v2, refined in PBE0-D3(BJ). It was followed downhill to both sides in PBE0-D3(BJ) too. ", "check_against_measurements": "This kind of step is unchecked, as the check had no such case. A check on 9 measured activation energies (of β-hydride elimination from alkyls of B, Al and Ga, and of the decay of SiH4, Si2H6 and GeH4) missed its marks, as only 5 gave a saddle in PBE0. With ωB97M-V added for such saddles, 9 of the same cases give one, and ωB97M-V is off by a mean of 10 kJ/mol (6.3%), and most on Si2H6, whose saddle lies under its products. Its changes between like molecules are 83% off, and too few are clear for a verdict.", "notes": ["In enthalpy the saddle lies below the separate products, so parting those takes more than this barrier."], "from_the_separate_reactants_to_the_saddle_without_tunnelling": {"enthalpy_at_298_K_kJ_per_mol": {"ωB97M-V": 7.5, "PBE0-D3(BJ)": 9.6, "r²SCAN-D4": -2.8, "ωB97M(2)": 15.4}, "agreement": "The 4 values leave its sign open, as at least one is within 4 kJ/mol of zero. They span 18 kJ/mol, or 242% of ωB97M-V's.", "its_parts_kJ_per_mol": {"ωB97M-V electronic energy": 11.7, "spin–orbit shift": 0.0, "PBE0-D3(BJ) zero-point energy": 1.9, "heating to 298 K": -6.2}, "PBE0-D3(BJ)_entropy_at_298_K_J_per_mol_K": -150, "ωB97M-V_Gibbs_energy_at_1_bar_kJ_per_mol": {"298 K": 52, "500 K": 84, "700 K": 116}, "D3(BJ)_dispersion's_part_of_PBE0's_value_kJ_per_mol": -16.0}, "saddle_in_PBE0-D3(BJ)": {"imaginary_wavenumber_cm⁻¹": 125, "breaking": [{"bond": "F–H", "length_Å": 1.201, "order": 0.32}, {"bond": "In–O", "length_Å": 2.791, "order": 0.07}], "forming": [{"bond": "O–H", "length_Å": 1.124, "order": 0.49}, {"bond": "In–F", "length_Å": 2.175, "order": 0.3}], "moving_hydrogen's_intrinsic_charge_e": 0.41, "centre's_intrinsic_charge_e": 1.4, "atoms_Å": "In 0.000 0.000 0.000; C 2.862 -2.785 -1.887; C 2.226 -1.482 -1.501; O 1.405 -1.543 -0.548; C 2.584 -0.321 -2.206; C 2.140 0.972 -1.935; C 2.672 2.111 -2.752; O 1.308 1.310 -1.037; H 3.323 -3.230 -1.004; H 2.080 -3.471 -2.220; H 3.607 -2.674 -2.673; H 3.305 -0.434 -3.002; H 3.426 1.798 -3.470; H 3.092 2.864 -2.082; H 1.837 2.578 -3.280; C -1.345 3.673 -2.433; C -1.442 2.196 -2.260; O -1.858 1.753 -1.124; C -1.126 1.320 -3.274; C -0.932 -0.070 -3.069; C -0.771 -0.954 -4.272; O -0.844 -0.636 -1.957; H -2.288 4.147 -2.155; H -0.579 4.046 -1.747; H -1.075 3.953 -3.450; H -0.973 1.709 -4.271; H 0.224 -1.403 -4.248; H -0.908 -0.419 -5.210; H -1.495 -1.767 -4.206; C -3.125 -1.894 2.389; C -1.790 -1.291 2.074; O -1.585 -1.092 0.834; C -0.909 -1.013 3.117; C 0.381 -0.476 2.994; C 1.198 -0.269 4.234; O 0.947 -0.145 1.916; H -3.237 -2.823 1.827; H -3.907 -1.215 2.045; H -3.255 -2.090 3.451; H -1.247 -1.246 4.115; H 1.404 0.798 4.341; H 2.159 -0.771 4.115; H 0.701 -0.633 5.131; F -0.743 1.862 0.844; H -1.397 2.058 -0.145"}}, "rates": {"method": "Transition-state theory for this one path, with no tunnelling or recrossing, for a free precursor molecule in 100 Pa of the co-reactant. It's capped where the step or its reverse would outrun the collisions of hard spheres 5 Å across. Where the two bind by over about 90 kJ/mol, most of the precursor can be held as their complex, and reacts more slowly than this. It's the forward rate alone, in the high-pressure limit, so a small molecule at a reactor's pressure can be far slower, and a surface far faster. The rates aren't checked against measurements, and an error of 10 kJ/mol changes one 8-fold at 300 °C. The methods share their entropies, whose error can be tenfold too, and isn't in the spread.", "200 °C": {"log10_of_the_rate_per_s": {"ωB97M-V": 1.2, "PBE0-D3(BJ)": 1.0, "r²SCAN-D4": 2.3, "ωB97M(2)": 0.3}, "spread_across_methods_in_powers_of_ten": 2.0, "in_ωB97M-V": {"set_by": "the saddle", "ΔH_kJ_per_mol": 6, "log10_of_the_prefactor_of_exp(−ΔH/RT)_per_s": 1.9}}, "300 °C": {"log10_of_the_rate_per_s": {"ωB97M-V": 1.4, "PBE0-D3(BJ)": 1.2, "r²SCAN-D4": 2.3, "ωB97M(2)": 0.7}, "spread_across_methods_in_powers_of_ten": 1.7, "in_ωB97M-V": {"set_by": "the saddle", "ΔH_kJ_per_mol": 6, "log10_of_the_prefactor_of_exp(−ΔH/RT)_per_s": 1.9}}, "400 °C": {"log10_of_the_rate_per_s": {"ωB97M-V": 1.5, "PBE0-D3(BJ)": 1.3, "r²SCAN-D4": 2.3, "ωB97M(2)": 0.9}, "spread_across_methods_in_powers_of_ten": 1.4, "in_ωB97M-V": {"set_by": "the saddle", "ΔH_kJ_per_mol": 6, "log10_of_the_prefactor_of_exp(−ΔH/RT)_per_s": 1.9}}}, "species": [{"species": "In(acac)3", "name": "tris(acetylacetonato)indium", "formula": "C15H21InO6", "spin": "singlet", "starts_relaxed": {"by the learned potential": 32, "by DFT, until clearly higher": 2}, "in_PBE0-D3(BJ)": {"bonds_to_the_centre": [{"ligand": "acac", "count": 3, "binds": "by 2 of its 2 possible donor atoms", "distances_Å": {"In–O": [2.139, 2.139]}, "sum_of_those_bonds'_orders": 0.8, "ligand's_intrinsic_charge_e": -0.45}], "angles_degrees": {"O–In–O": [86, 90, 91, 93, 94, 174, 175]}, "centre's_charge_e": {"intrinsic": 1.37, "Bader": 2.09}, "dipole_moment_D": 0.1, "highest_filled_level_eV": -6.55, "orbital_gap_eV": 5.39, "zero_point_energy_kJ_per_mol": 887.1, "entropy_at_298_K_J_per_mol_K": 735, "strongest_harmonic_infrared_bands_[cm⁻¹,km/mol]": [[1445, 291], [1457, 300], [1523, 353], [1578, 1392], [1652, 2008]], "atoms_Å": "In 0.000 0.000 0.000; C 3.076 -3.161 -0.367; C 2.461 -1.795 -0.445; O 1.252 -1.733 -0.081; C 3.245 -0.729 -0.900; C 2.834 0.600 -1.041; C 3.820 1.610 -1.550; O 1.686 1.061 -0.779; H 2.995 -3.528 0.658; H 2.500 -3.842 -0.997; H 4.118 -3.172 -0.677; H 4.266 -0.956 -1.172; H 4.790 1.174 -1.779; H 3.940 2.394 -0.800; H 3.411 2.084 -2.445; C -2.587 3.490 -0.839; C -1.905 2.172 -1.060; O -1.182 1.779 -0.099; C -2.113 1.500 -2.268; C -1.563 0.268 -2.637; C -1.911 -0.306 -3.978; O -0.779 -0.441 -1.941; H -3.195 3.427 0.065; H -1.827 4.254 -0.661; H -3.211 3.786 -1.679; H -2.765 1.977 -2.985; H -0.991 -0.487 -4.536; H -2.567 0.342 -4.555; H -2.393 -1.275 -3.832; C -2.929 -2.204 2.478; C -1.765 -1.315 2.151; O -1.555 -1.147 0.914; C -1.026 -0.761 3.200; C 0.082 0.084 3.076; C 0.748 0.589 4.322; O 0.602 0.483 1.995; H -2.755 -3.188 2.039; H -3.827 -1.798 2.009; H -3.091 -2.307 3.549; H -1.342 -1.007 4.203; H 0.721 1.680 4.319; H 1.800 0.295 4.306; H 0.280 0.216 5.231"}}, {"species": "HF", "name": "hydrogen fluoride", "formula": "HF", "smiles": "F", "spin": "singlet"}, {"species": "InF(acac)2", "name": "bis(acetylacetonato)fluoroindium", "formula": "C10H14FInO4", "spin": "singlet", "starts_relaxed": {"by the learned potential": 32, "by DFT, until clearly higher": 2}, "in_PBE0-D3(BJ)": {"bonds_to_the_centre": [{"ligand": "F", "count": 1, "distances_Å": {"In–F": 1.955}, "bond_order": 0.59, "relaxed_force_constant_N_per_m": 315, "ligand's_intrinsic_charge_e": -0.63}, {"ligand": "acac", "count": 2, "binds": "by 2 of its 2 possible donor atoms", "distances_Å": {"In–O": [2.115, 2.12]}, "sum_of_those_bonds'_orders": 0.86, "ligand's_intrinsic_charge_e": -0.42}], "angles_degrees": {"F–In–O": [106, 108, 109], "O–In–O": [85, 143, 149]}, "centre's_charge_e": {"intrinsic": 1.47, "Bader": 2.07}, "dipole_moment_D": 4.33, "highest_filled_level_eV": -6.99, "orbital_gap_eV": 5.36, "zero_point_energy_kJ_per_mol": 596.3, "entropy_at_298_K_J_per_mol_K": 604, "strongest_harmonic_infrared_bands_[cm⁻¹,km/mol]": [[1452, 315], [1473, 164], [1511, 255], [1582, 1032], [1644, 1279]], "atoms_Å": "In 0.000 0.000 0.000; F 0.324 0.996 1.651; C -3.259 -2.799 0.930; C -1.859 -2.340 0.664; O -1.761 -1.147 0.241; C -0.798 -3.221 0.883; C 0.552 -2.941 0.658; C 1.573 -4.005 0.917; O 1.023 -1.842 0.235; H -3.304 -3.835 1.257; H -3.853 -2.673 0.023; H -3.701 -2.155 1.693; H -1.044 -4.208 1.245; H 2.269 -3.646 1.678; H 1.127 -4.942 1.244; H 2.152 -4.171 0.007; C -1.907 2.972 -2.624; C -0.835 2.068 -2.101; O -1.211 1.258 -1.201; C 0.457 2.167 -2.624; C 1.548 1.379 -2.253; C 2.868 1.590 -2.927; O 1.540 0.462 -1.374; H -1.554 3.626 -3.418; H -2.738 2.365 -2.989; H -2.291 3.576 -1.799; H 0.623 2.909 -3.391; H 3.610 1.861 -2.173; H 2.828 2.363 -3.692; H 3.194 0.649 -3.373"}}, {"species": "Hacac", "name": "acetylacetone (enol)", "formula": "C5H8O2", "smiles": "CC(=O)/C=C(/C)O", "spin": "singlet"}], "run_times": ["search over shapes, conformers and spins, with the learned potential OrbMol-v2, 4 runs (2 to 43 atoms): 10 to 448 s each on 4 vCPUs (AMD EPYC).", "PBE0-D3(BJ) relaxations and vibrations, in the DFT code (43 atoms): 635 s on 32 vCPUs (AMD EPYC).", "single points in four functionals, with PBE0's charges and bond orders, in the DFT code, 2 runs (43 to 45 atoms): 247 to 255 s each on 32 vCPUs (AMD EPYC).", "PBE0-D3(BJ) relaxations and vibrations, in the DFT code, 2 runs (2 to 15 atoms): 4 to 47 s each on 4 vCPUs (AMD EPYC).", "single points in four functionals, with PBE0's charges and bond orders, in the DFT code, 2 runs (2 to 15 atoms): 9 to 66 s each on 4 vCPUs (AMD EPYC).", "PBE0-D3(BJ) relaxations and vibrations, in the DFT code (30 atoms): 405 s on 16 vCPUs (AMD EPYC).", "single points in four functionals, with PBE0's charges and bond orders, in the DFT code (30 atoms): 166 s on 16 vCPUs (AMD EPYC).", "PBE0 single points without and with spin–orbit coupling, in the DFT code, 3 runs (30 to 45 atoms): 24 to 54 s each on 16 vCPUs (AMD EPYC).", "PBE0 single points without and with spin–orbit coupling, in the DFT code, 2 runs (2 to 15 atoms): 3 to 7 s each on 4 vCPUs (AMD EPYC).", "search for the saddle point, with the learned potential OrbMol-v2 (45 atoms): 1,881 s on 4 vCPUs (AMD EPYC).", "PBE0-D3(BJ) saddle search and vibrations, in the DFT code (45 atoms): 1,000 s on 32 vCPUs (AMD EPYC)."]}